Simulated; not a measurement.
{"formula": "CoPd3Cu2", "space_group": "P4/mmm", "property": "electric field gradients and quadrupole couplings", "method": {"name": "r²SCAN", "program": "our DFT code", "known_error": "In our tests on 74 crystals, none a known magnet or with a U, 83 quadrupole couplings lay typically 10% from the measured ones, but small ones can be far off, and in four salts with nearly degenerate d orbitals Fe's Mössbauer splittings were mostly 1.6 to 3 times too large."}, "notes": ["The gradients are for atoms at rest. Vzz is the tensor's principal value of largest size. A coupling is the size of eQVzz/h, for the isotope's tabulated quadrupole moment Q (Stone, IAEA, INDC(NDS)-0833, 2021). A site's number counts its element's sites in the structure's order.", "The gradients are those of the magnetic state, whose order, uneven filling of the orbitals or slight distortion can give a site a gradient or an asymmetry that the structure's symmetry forbids. Where it makes a site's atoms differ, the largest is given. An NQR line leaves out the hyperfine field of that order, which would split it.", "The remaining notes are on the crystal's structure and ground state.", "r²SCAN puts the magnetic metals Cr, Fe and Co too low in energy beside many of their compounds, so one that has been made can seem unstable, most of all where that element is among its competing phases.", "r²SCAN can give a metal moments that are too large, or that the real one lacks, and can choose the wrong order."], "caution": "Some of these results are doubtful; see the notes after them.", "structure": {"cell": {"a": 2.745, "c": 10.565}, "sites": [["Co", "1a", 0, 0, 0], ["Pd", "1d", 0.5, 0.5, 0.5], ["Pd", "2h", 0.5, 0.5, 0.1665], ["Cu", "2g", 0, 0, 0.3351]], "relaxed_in": "r²SCAN", "starting_structure": "a calculated one from the Alexandria database"}, "values": {"sites": {"Co": {"Vzz_1e21_V_per_m2": -5.4, "asymmetry": 0.0, "isotope": "59Co", "quadrupole_coupling_size_MHz": 54.8, "highest_NQR_line_MHz": 11.8}, "Pd1": {"Vzz_1e21_V_per_m2": 1.9, "asymmetry": 0.0, "isotope": "105Pd", "quadrupole_coupling_size_MHz": 30.4, "highest_NQR_line_MHz": 9.11}, "Pd2": {"Vzz_1e21_V_per_m2": 4.54, "asymmetry": 0.0, "isotope": "105Pd", "quadrupole_coupling_size_MHz": 72.5, "highest_NQR_line_MHz": 21.7}, "Cu": {"Vzz_1e21_V_per_m2": -0.9, "asymmetry": 0.0, "Vzz_axis": "along c", "isotope": "63Cu", "quadrupole_coupling_size_MHz": 4.76, "highest_NQR_line_MHz": 2.38}}}, "ground_state": {"method": "r²SCAN", "program": "our DFT code", "energy_above_hull_meV_per_atom": 34, "magnetic_order": "antiferromagnetic", "kind_of_order_is_decided_in_this_method": false}, "notes_on_the_results": {"notes": ["By Löwdin's projections, Cu's d orbitals hold 9.78 electrons, and dxy + dx²−y² − (dxz + dyz)/2 − dz² is 0.00, with z along the axis of Vzz. These counts move charge from anions to cations, so they compare only between sites with like neighbours, and to about 0.03 electron. A positive imbalance makes Vzz more positive, but uneven p orbitals, which aren't counted, often outweigh it.", "The gradient at Pd1 and Pd2 is what is left of large parts that cancel. In our repeats of gradients over 0.3 × 10²¹ V/m² that passed our other checks, our DFT code's and VASP's sizes differed by over a quarter at 3 of 36 sites of Pd and 12 of 55 of Pt.", "At Co, Pd1 and Pd2, a coarser mesh of k-points may change the gradient by up to a quarter, or by 0.04 × 10²¹ V/m² where it is small.", "The remaining notes are on the crystal's structure and ground state.", "The magnetic order is undecided, since the lowest states are too close to rank with confidence."]}, "run_times": {"this_property": ["Our DFT code, r²SCAN single point with electric field gradients, 2 runs (12 atoms, spin-polarised): 27 s (676 k-points) and 42 s (1,156 k-points) on 16 vCPUs (AMD EPYC).", "Our DFT code, r²SCAN single point (12 atoms, 648 k-points, spin-polarised): 47 s on 16 vCPUs (AMD EPYC).", "Together these used 31 vCPU-minutes."]}}